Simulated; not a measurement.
{"formula": "Ca4IrAu", "space_group": "C2/c", "property": "electric field gradients and quadrupole couplings", "method": {"name": "r²SCAN", "program": "dft", "known_error": "These runs use's own PAW data, which differ from the ground state's."}, "notes": ["The gradients are for atoms at rest. Vzz is the tensor's principal value of largest size. A coupling is the size of eQVzz/h, for the isotope's tabulated quadrupole moment Q (Stone, IAEA, INDC(NDS)-0833, 2021). A site's number counts its element's sites in the structure's order.", "Spin–orbit coupling is left out, which can move the gradients at and beside Ir and Au. In our tests it moved some heavy elements' by next to nothing, and Bi's in Bi₂Se₃ by over half."], "caution": "Some of these results are doubtful; see the notes after them.", "values": {"sites": {"Ca1": {"Vzz_1e21_V_per_m2": -2.15, "asymmetry": 0.17, "isotope": "43Ca", "quadrupole_coupling_size_MHz": 2.12, "highest_NQR_line_MHz": 0.454}, "Ca2": {"Vzz_1e21_V_per_m2": -2.71, "asymmetry": 0.71, "isotope": "43Ca", "quadrupole_coupling_size_MHz": 2.68, "highest_NQR_line_MHz": 0.544}, "Ir": {"Vzz_1e21_V_per_m2": -30.7, "asymmetry": 0.15, "isotope": "191Ir", "quadrupole_coupling_size_MHz": 606, "highest_NQR_line_MHz": 304}, "Au": {"Vzz_1e21_V_per_m2": 9.75, "asymmetry": 0.49, "Vzz_axis": "at 31° to its shortest bond (to Ca)", "isotope": "197Au", "quadrupole_coupling_size_MHz": 129, "highest_NQR_line_MHz": 67.0}}}, "structure": {"cell": {"a": 9.244, "b": 13.486, "c": 6.399, "beta": 122.38}, "sites": [["Ca", "8f", 0.119, 0.1716, 0.0885], ["Ca", "8f", 0.2073, 0.4398, 0.2781], ["Ir", "4e", 0, 0.0014, 0.25], ["Au", "4e", 0, 0.6372, 0.25]], "relaxed_in": "r²SCAN", "starting_structure": "a calculated one from the Alexandria database"}, "ground_state": {"method": "r²SCAN", "program": "dft", "energy_above_hull_meV_per_atom": 0, "magnetic_order": "none"}, "notes_on_the_results": {"notes": ["By Löwdin's projections in the DFT code, Au's d orbitals hold 9.70 electrons, and dxy + dx²−y² − (dxz + dyz)/2 − dz² is +0.01, with z along the axis of Vzz. These counts move charge from anions to cations, so they compare only between sites with like neighbours, and to about 0.03 electron. A positive imbalance makes Vzz more positive, but uneven p orbitals, which aren't counted, often outweigh it.", "The gradient at Au is less sure than the known error says. Those of linear gold(I) were 11 to 38% too small, and those of square-planar gold(III) up to 1.9 mm/s off, most of all where the measured one is near zero.", "The gradient at Ir is less sure than the known error says.", "At Ca1, Ca2 and Ir, a coarser mesh of k-points may change the gradient by up to a quarter, or by 0.04 × 10²¹ V/m² where it is small."]}, "run_times": {"this_property": ["r²SCAN single point with electric field gradients (12 atoms, 576 k-points): 4.3 min on 4 vCPUs (Intel Xeon).", "r²SCAN single point with electric field gradients on a coarser k-mesh as a check (12 atoms, 288 k-points): 23 s on 4 vCPUs (AMD EPYC).", "r²SCAN single point (12 atoms, 288 k-points): 22 s on 16 vCPUs (AMD EPYC).", "Together these used 25 vCPU-minutes."]}}